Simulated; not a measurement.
{"formula": "Y2Mg3Ag2", "space_group": "C2/m", "property": "Bader charges", "method": {"name": "r²SCAN, with Bader's analysis of the density", "program": "our DFT code", "known_error": "In our tests on over 100 crystals, our DFT code's and VASP's mean charges of an element differed by 0.01 e in the median, and by about 0.3 e at most, in perchlorates, where our DFT code's match a calculation with all the electrons."}, "notes": ["Sites are numbered by element in the order of the structure's list, and are given only where an element's atoms differ by 0.05 e or more.", "A Bader charge is not an oxidation state: in a salt it's usually smaller, and in an alloy it also counts how the atoms share the space.", "Our own script averages the atoms' charges, and gives any maximum of the density on a bond between two like atoms of a non-metal or metalloid to those atoms.", "Electrons between the atoms, as in an electride, count as an atom's unless the density has a maximum there."], "values": {"mean_charges_e": {"Y": 1.52, "Mg": 0.62, "Ag": -2.45}, "charges_of_unlike_sites_e": {"Mg1": 0.67, "Mg2": 0.6}, "mean_basin_volumes_Å3": {"Y": 19.3, "Mg": 16.8, "Ag": 39.1}}, "structure": {"cell": {"a": 10.685, "b": 4.167, "c": 7.563, "beta": 97.06}, "sites": [["Y", "4i", 0.3731, 0, 0.6482], ["Mg", "2a", 0, 0, 0], ["Mg", "4i", 0.3126, 0, 0.1313], ["Ag", "4i", 0.0886, 0, 0.6528]], "relaxed_in": "r²SCAN", "starting_structure": "a calculated one from the Alexandria database"}, "ground_state": {"method": "r²SCAN", "program": "our DFT code", "energy_above_hull_meV_per_atom": 55, "magnetic_order": "none"}, "notes_on_the_results": {"notes": ["The remaining notes are on the crystal's structure and ground state.", "Another structure of this formula, one from Alexandria in space group C2/m too but with its atoms arranged differently, lies 44 meV per atom below the crystal."]}, "run_times": {"this_property": ["Our DFT code, r²SCAN single point with Bader charges (7 atoms, 576 k-points): 15 s on 16 vCPUs (Intel Xeon)."]}}